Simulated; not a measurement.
{"material": "amorphous In₀.₆Sc₀.₄O₁.₅ on GaN", "family": "amorphous insulators on GaN and silicon carbide", "design": {"channel": "GaN", "host": "In", "guest": "Sc", "share": 0.4, "nitrogen": 0}, "what": "one cell of amorphous In₀.₆Sc₀.₄O₁.₅", "formula": "In28Sc18O69", "method": "Quenched from the melt with the learned potential PET-MAD, which also gave the vibrations, and relaxed with its cell in r²SCAN (our DFT code). The gap with vibrations is from one snapshot, so its difference from the gap at rest is noisy. A gap is at Γ. It passes over one filled level for every 20 anions, and up to as many empty ones that are spread over fewer than ten atoms. The optical permittivity is from r²SCAN in VASP.", "check_against_measurements": {"summary": "Barriers for holes were compared with 18 photoemission values from three groups, mostly of simple oxides on GaN. A change of insulator within one group's values was 0.63 eV off, against 1.03 eV for predicting no change, but among the metal oxides alone it was hardly better than predicting no change. Barriers for electrons failed the same check (1.6 eV off, no better than no change), and oxynitrides, the interface's own dipole and the other properties are unchecked.", "properties": {"barrier for holes": {"bar": "missed, with an error in a change of 0.63 eV, where 0.5 was allowed and predicting no change gives 1.03", "least_change_taken_as_resolved": "0.65 eV"}}, "failed": {"barrier for electrons": "an error in a change of 1.63 eV, against a bar of 0.50 and 1.60 for predicting no change"}}, "known_limit": "Against 12 measured cases on GaN and SiC, ten of this method's conduction edges were within about 0.8 eV, as often high as low. MgO's was about 3 eV too low, and that of an oxide of Al and Ti 1.5 eV too high. So a change in the barrier for electrons between insulators was no better than predicting none.", "caveats": ["By our own rule, a cell is partly crystallised if its cations' strongest Bragg peak is over half a perfect crystal's. Glassy ones have 0.15 to 0.4 of it, and some lie between.", "The hybrid's gaps of these glasses can miss those of real films by about 2 eV either way. Silica's is 9.9 eV against a measured 8.9 (Afanas'ev and Stesmans, 2000), and MgO's barriers on GaN are 2.3 eV for holes and 0.1 for electrons, against a measured 1.2 and 2.8 (Supardan and colleagues, 2019)."], "quench_ps": 14.1, "partly_crystallised": false, "density_g_cm3": 5.392, "optical_permittivity_zz": 4.087, "gap_ev": {"r2scan": 2.309, "hse06": 3.263, "dielectric_dependent_pbe0": 3.945, "dielectric_dependent_pbe0_with_vibrations": 3.876}, "cations": {"In": {"anions_around": 5.286, "median_bond_angstrom": 2.145}, "Sc": {"anions_around": 5.944, "median_bond_angstrom": 2.115}}, "largest_force_left_ev_angstrom": 0.023, "structure_from_learned_potential": {"lattice_angstrom": [[11.642, 0.0, 0.0], [0.0, 11.642, 0.0], [0.0, 0.0, 11.642]], "sites_fractional": [["O", 0.6717, 0.3775, 0.323], ["Sc", 0.2277, 0.0737, 0.4064], ["Sc", 0.3993, 0.9045, 0.7057], ["O", 0.4224, 0.3488, 0.4342], ["O", 0.0227, 0.4615, 0.6133], ["O", 0.8263, 0.7434, 0.553], ["O", 0.5236, 0.9082, 0.5879], ["In", 0.8342, 0.0686, 0.7938], ["O", 0.3346, 0.6572, 0.436], ["O", 0.1087, 0.1062, 0.263], ["O", 0.0731, 0.7135, 0.516], ["O", 0.8284, 0.5428, 0.7296], ["O", 0.1512, 0.4096, 0.939], ["O", 0.4568, 0.5751, 0.7009], ["O", 0.466, 0.872, 0.1209], ["Sc", 0.3208, 0.6036, 0.5972], ["Sc", 0.7749, 0.4786, 0.9155], ["O", 0.9886, 0.8178, 0.0884], ["O", 0.8958, 0.5519, 0.4335], ["Sc", 0.0285, 0.2651, 0.9371], ["In", 0.33, 0.5731, 0.281], ["In", 0.6446, 0.2472, 0.0178], ["Sc", 0.9525, 0.1773, 0.2192], ["Sc", 0.7482, 0.6506, 0.415], ["In", 0.3572, 0.6532, 0.8568], ["O", 0.1832, 0.9498, 0.1017], ["In", 0.3337, 0.8873, 0.9919], ["In", 0.602, 0.4953, 0.1924], ["In", 0.337, 0.1716, 0.8798], ["O", 0.3592, 0.1157, 0.5232], ["O", 0.8469, 0.9216, 0.9009], ["O", 0.2595, 0.4387, 0.5843], ["O", 0.7023, 0.0484, 0.6693], ["O", 0.1632, 0.2116, 0.5267], ["O", 0.9051, 0.0001, 0.2398], ["In", 0.1346, 0.8081, 0.7191], ["O", 0.8166, 0.6391, 0.9799], ["O", 0.654, 0.7992, 0.3933], ["O", 0.1567, 0.7542, 0.2761], ["Sc", 0.2174, 0.1295, 0.1296], ["O", 0.0033, 0.0987, 0.8295], ["In", 0.0842, 0.4262, 0.1965], ["O", 0.4258, 0.4389, 0.1826], ["O", 0.0488, 0.9552, 0.6411], ["In", 0.1259, 0.6998, 0.1003], ["O", 0.8719, 0.3425, 0.8753], ["O", 0.1786, 0.1646, 0.9601], ["O", 0.2076, 0.9217, 0.8423], ["Sc", 0.9429, 0.6192, 0.6157], ["In", 0.6953, 0.868, 0.5963], ["In", 0.6477, 0.59, 0.6876], ["In", 0.4919, 0.0204, 0.4516], ["O", 0.2398, 0.3055, 0.1612], ["O", 0.8156, 0.9713, 0.4885], ["O", 0.9108, 0.7765, 0.3279], ["Sc", 0.0639, 0.9198, 0.2347], ["O", 0.7551, 0.1489, 0.1278], ["In", 0.5756, 0.1539, 0.7534], ["In", 0.9694, 0.8693, 0.5035], ["O", 0.6119, 0.17, 0.4626], ["O", 0.699, 0.1409, 0.8839], ["Sc", 0.4761, 0.4076, 0.8012], ["Sc", 0.2413, 0.8057, 0.4337], ["O", 0.2557, 0.727, 0.9873], ["O", 0.3182, 0.3092, 0.7609], ["In", 0.5798, 0.7823, 0.2231], ["In", 0.827, 0.9902, 0.068], ["O", 0.6434, 0.5465, 0.5133], ["O", 0.5006, 0.2617, 0.902], ["O", 0.3396, 0.1193, 0.2695], ["O", 0.6001, 0.0069, 0.2983], ["O", 0.4286, 0.815, 0.8458], ["Sc", 0.0646, 0.134, 0.666], ["O", 0.9897, 0.3095, 0.1061], ["In", 0.1178, 0.3837, 0.4787], ["O", 0.738, 0.8478, 0.1473], ["Sc", 0.778, 0.1438, 0.5247], ["O", 0.1131, 0.9364, 0.4091], ["O", 0.5327, 0.2141, 0.1683], ["Sc", 0.0319, 0.645, 0.3526], ["O", 0.9831, 0.7251, 0.7523], ["O", 0.0062, 0.3336, 0.3396], ["O", 0.6855, 0.4168, 0.0545], ["Sc", 0.3473, 0.2754, 0.5829], ["O", 0.1594, 0.5065, 0.3513], ["In", 0.7752, 0.9131, 0.3209], ["O", 0.727, 0.6232, 0.2387], ["O", 0.6343, 0.4681, 0.8199], ["In", 0.3927, 0.2905, 0.2689], ["O", 0.7724, 0.3324, 0.5555], ["In", 0.8336, 0.7516, 0.844], ["O", 0.0671, 0.2894, 0.7529], ["O", 0.398, 0.4972, 0.9262], ["O", 0.3436, 0.93, 0.3921], ["O", 0.4221, 0.0651, 0.7648], ["O", 0.9755, 0.0955, 0.0514], ["In", 0.6698, 0.1875, 0.2852], ["In", 0.0799, 0.9895, 0.9498], ["In", 0.8437, 0.3828, 0.3943], ["In", 0.1731, 0.4321, 0.7583], ["O", 0.5203, 0.301, 0.6542], ["In", 0.8941, 0.3592, 0.697], ["O", 0.2163, 0.6142, 0.745], ["O", 0.2845, 0.8009, 0.617], ["Sc", 0.8556, 0.7001, 0.141], ["O", 0.491, 0.6357, 0.229], ["O", 0.37, 0.0671, 0.026], ["O", 0.9016, 0.173, 0.6412], ["Sc", 0.2906, 0.4288, 0.0393], ["In", 0.4728, 0.0393, 0.1701], ["O", 0.6843, 0.7587, 0.7429], ["O", 0.2191, 0.5476, 0.1366], ["In", 0.5942, 0.3659, 0.4978], ["O", 0.8329, 0.194, 0.3616], ["O", 0.9902, 0.5906, 0.1833]]}, "structure_after_r2scan": {"lattice_angstrom": [[11.713, -0.032, 0.013], [-0.032, 11.596, -0.13], [0.013, -0.13, 11.628]], "sites_fractional": [["O", 0.6721, 0.3726, 0.3228], ["Sc", 0.2264, 0.0755, 0.4063], ["Sc", 0.3999, 0.9043, 0.7055], ["O", 0.4244, 0.3477, 0.4356], ["O", 0.0228, 0.4613, 0.6142], ["O", 0.8298, 0.7449, 0.555], ["O", 0.5233, 0.9068, 0.5874], ["In", 0.8309, 0.0699, 0.7951], ["O", 0.3353, 0.6586, 0.4343], ["O", 0.1079, 0.1055, 0.2639], ["O", 0.0752, 0.7138, 0.5173], ["O", 0.8271, 0.5467, 0.7295], ["O", 0.1521, 0.4124, 0.9402], ["O", 0.4559, 0.5731, 0.6997], ["O", 0.4579, 0.871, 0.1179], ["Sc", 0.3219, 0.6036, 0.5947], ["Sc", 0.7726, 0.4781, 0.9179], ["O", 0.9855, 0.8146, 0.0928], ["O", 0.899, 0.5517, 0.4355], ["Sc", 0.0289, 0.2695, 0.9357], ["In", 0.336, 0.5766, 0.278], ["In", 0.6384, 0.2442, 0.0193], ["Sc", 0.9543, 0.1754, 0.2212], ["Sc", 0.7507, 0.6482, 0.4166], ["In", 0.3566, 0.6542, 0.8553], ["O", 0.1801, 0.9503, 0.099], ["In", 0.3282, 0.8895, 0.9891], ["In", 0.6061, 0.4961, 0.1966], ["In", 0.3357, 0.1728, 0.8792], ["O", 0.358, 0.1149, 0.5248], ["O", 0.8421, 0.9218, 0.8988], ["O", 0.2588, 0.4385, 0.5829], ["O", 0.7026, 0.0478, 0.6669], ["O", 0.1624, 0.2115, 0.525], ["O", 0.9049, 0.9986, 0.2422], ["In", 0.1363, 0.8066, 0.7185], ["O", 0.8157, 0.6394, 0.9794], ["O", 0.6581, 0.798, 0.3986], ["O", 0.1567, 0.7553, 0.2753], ["Sc", 0.2133, 0.1314, 0.1288], ["O", 0.998, 0.1037, 0.8309], ["In", 0.0876, 0.4256, 0.1973], ["O", 0.4301, 0.4409, 0.1831], ["O", 0.0522, 0.956, 0.6444], ["In", 0.126, 0.6982, 0.0991], ["O", 0.8772, 0.3487, 0.8752], ["O", 0.1769, 0.1664, 0.9586], ["O", 0.2086, 0.9268, 0.8396], ["Sc", 0.9433, 0.6191, 0.6158], ["In", 0.6946, 0.8662, 0.5947], ["In", 0.6463, 0.5891, 0.6887], ["In", 0.4906, 0.0186, 0.4535], ["O", 0.2412, 0.3083, 0.161], ["O", 0.8198, 0.9714, 0.4898], ["O", 0.9147, 0.7754, 0.3307], ["Sc", 0.0633, 0.9192, 0.2339], ["O", 0.7464, 0.1381, 0.1222], ["In", 0.5745, 0.1552, 0.7474], ["In", 0.9719, 0.8698, 0.5063], ["O", 0.613, 0.1651, 0.4609], ["O", 0.6993, 0.1585, 0.8733], ["Sc", 0.4764, 0.4078, 0.803], ["Sc", 0.2418, 0.8071, 0.4333], ["O", 0.2476, 0.7291, 0.9796], ["O", 0.3178, 0.3104, 0.7606], ["In", 0.5723, 0.7975, 0.2296], ["In", 0.8293, 0.9808, 0.071], ["O", 0.6456, 0.545, 0.5134], ["O", 0.4948, 0.2653, 0.9067], ["O", 0.3343, 0.1229, 0.2693], ["O", 0.5924, 0.9962, 0.2954], ["O", 0.4267, 0.8166, 0.8453], ["Sc", 0.064, 0.1355, 0.6668], ["O", 0.9939, 0.3056, 0.1071], ["In", 0.1175, 0.384, 0.4776], ["O", 0.7373, 0.8403, 0.1524], ["Sc", 0.7795, 0.1428, 0.5239], ["O", 0.1137, 0.9375, 0.4106], ["O", 0.5311, 0.2117, 0.1722], ["Sc", 0.0345, 0.644, 0.3528], ["O", 0.9847, 0.7263, 0.7542], ["O", 0.0052, 0.3324, 0.3398], ["O", 0.6853, 0.4144, 0.0555], ["Sc", 0.3471, 0.2765, 0.5825], ["O", 0.1604, 0.5067, 0.3515], ["In", 0.7807, 0.9075, 0.3241], ["O", 0.7401, 0.6102, 0.2445], ["O", 0.6341, 0.4679, 0.8198], ["In", 0.3928, 0.2935, 0.2686], ["O", 0.7726, 0.332, 0.555], ["In", 0.8323, 0.7488, 0.8417], ["O", 0.0695, 0.2909, 0.7529], ["O", 0.3971, 0.5014, 0.9266], ["O", 0.3439, 0.9302, 0.3875], ["O", 0.4229, 0.0661, 0.7645], ["O", 0.9761, 0.0888, 0.0561], ["In", 0.6697, 0.1801, 0.2835], ["In", 0.0797, 0.9939, 0.9451], ["In", 0.8429, 0.3827, 0.3933], ["In", 0.1743, 0.4344, 0.7579], ["O", 0.5201, 0.3011, 0.6532], ["In", 0.8942, 0.3611, 0.6969], ["O", 0.2171, 0.6158, 0.7423], ["O", 0.2855, 0.8006, 0.6156], ["Sc", 0.8558, 0.6946, 0.1426], ["O", 0.4997, 0.641, 0.2341], ["O", 0.3656, 0.0701, 0.026], ["O", 0.9021, 0.1747, 0.6405], ["Sc", 0.2925, 0.4292, 0.0377], ["In", 0.4644, 0.0393, 0.171], ["O", 0.683, 0.7597, 0.7421], ["O", 0.2249, 0.5506, 0.1367], ["In", 0.5956, 0.3639, 0.4976], ["O", 0.8318, 0.1922, 0.3593], ["O", 0.9941, 0.5881, 0.1816]]}, "run_times": ["r²SCAN and HSE06 on the channel's crystal in our DFT code (4 atoms): 11 s on 16 vCPUs (Intel Xeon).", "melt, quench and vibrations of the glass with PET-MAD, 6 runs (115 atoms): 2,616 to 2,950 s each on 4 vCPUs (AMD EPYC).", "r²SCAN relaxation of the glass in our DFT code, 6 runs (115 atoms): 189 to 421 s each on 16 vCPUs (AMD EPYC, Intel Xeon).", "levels of the glass in our DFT code, once with HSE06 and twice with dielectric-dependent PBE0, 6 runs (115 atoms): 357 to 938 s each on 16 vCPUs (AMD EPYC, Intel Xeon).", "melt and quench of the insulator on the channel with PET-MAD, 10 runs (297 atoms): 809 to 1,800 s each on 16 vCPUs (AMD EPYC, Intel Xeon).", "r²SCAN relaxation of the stack in our DFT code, 10 runs (387 atoms): 400 to 753 s each on 16 vCPUs (AMD EPYC, Intel Xeon)."]}